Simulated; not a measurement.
{"formula": "CoGeO3", "space_group": "R-3", "property": "effective masses", "method": {"name": "r²SCAN+U without spin–orbit coupling or phonons, as the bare bands' conductivity masses, averaged over each edge's carriers at 300 K", "program": "The DFT code and BoltzTraP2 26.3.1"}, "notes": ["A carrier's mass is the harmonic mean over directions.", "The distance to the next band is the least at one k-point, among the states within 0.1 eV of the edge.", "The moments are held in their order, which a real crystal may have lost at 300 K. Another order, even of nearly the same energy, can halve or double a heavy mass.", "These masses can depend strongly on the U, and with the same U two codes differed by a quarter in one of our tests. Real carriers in such a crystal may hop as small polarons, which are left out.", "The remaining notes are on the crystal's structure and ground state.", "In our tests on oxides, the gap in r²SCAN with a U missed measured ones by 0.5 eV on average, and was about as often too wide as too narrow.", "r²SCAN+U can choose the wrong magnetic order, or give one to a crystal that really has none."], "caution": "Some of these results are doubtful; see the notes after them.", "values": {"electron_mass_mₑ": 0.4, "electron_masses_by_direction_mₑ": {"in the ab plane": 0.38, "along c": 0.44}, "electron_density_of_states_mass_mₑ": 0.38, "effective_density_of_conduction_states_at_300_K_per_cm3": 5.9e+18, "distance_to_the_next_conduction_band_of_its_spin_eV": 0.25, "hole_mass_mₑ": 28, "hole_masses_by_direction_mₑ": {"in the ab plane": 32, "along c": 23}, "hole_density_of_states_mass_mₑ": 29, "effective_density_of_valence_states_at_300_K_per_cm3": 4e+21, "distance_to_the_next_valence_band_of_its_spin_eV": 0.0}, "structure": {"cell": {"a": 4.967, "c": 13.887}, "sites": [["Co", "6c", 0, 0, 0.1382], ["Ge", "6c", 0, 0, 0.3451], ["O", "18f", 0.0161, 0.3764, 0.924]], "relaxed_in": "r²SCAN+U (U = 2.3 eV on Co)", "starting_structure": "a calculated one from the Alexandria database"}, "ground_state": {"method": "r²SCAN+U", "program": "dft", "energy_above_hull_meV_per_atom": 4, "magnetic_order": "antiferromagnetic"}, "notes_on_the_results": {"notes": ["The magnetic cell is twice as large as the crystal's primitive cell. That folds the bands, so the next band can be the same one, brought from another wavevector."], "on_the_method": {"known_error": "We have no test on magnets or on bands as narrow as its holes', whose masses depend strongly on the functional and the U, and whose real carriers often hop as small polarons."}}, "run_times": {"this_property": ["r²SCAN+U single point with band energies, 7 runs (20 atoms, 256 k-points, spin-polarised): from 10 s (bands at 1 k-point) to 47 s (bands at 320 k-points) on 16 vCPUs (AMD EPYC), summing to 2.8 min.", "BoltzTraP2, band interpolation and Boltzmann transport (20 atoms, 12 bands, 225 irreducible k-points): 38 s on 4 vCPUs (AMD EPYC).", "Together these used 48 vCPU-minutes."]}}